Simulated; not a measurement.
{"formula": "YZr2RhPt2Zn3", "space_group": "Amm2", "property": "optical response and colour of a metal", "method": {"name": "r²SCAN", "program": "dft", "known_error": "In our tests on 21 metals, its reflectance near 633 nm missed the measured one by 4 percentage points in the median, but by 19 to 28 in copper, TiN and AuAl₂, and in an earlier test by 38 in VN."}, "notes": ["The spectrum is that of independent particles, without local fields or spin–orbit coupling. The free electrons' damping isn't calculated, but taken as 0.1 eV. The transitions between bands are smeared by 0.1 eV, and their lifetimes, which would smooth peaks and dips, are left out.", "A reflectance is a flat surface's at normal incidence, and the colour is that of its mirror reflection in daylight. They and ε are means over polarisations. The film is free-standing and has that mean ε, and the sunlight is AM1.5G. The sphere is far smaller than the wavelength, and a value for a range is a mean over photon energy.", "The lowest plasmon is taken as the first energy at which ε₁ rises through zero with an ε₂ under 2, or under 5 if that zero is sharp. The strongest peak of energy loss can lie far higher. Over 8 eV ε₁ often grazes zero, so the plasmon can be many eV wide, and another zero could have counted. Its energy hasn't been tested against measurement."], "values": {"unscreened_plasma_energy_of_free_electrons_eV": 3.61, "least_unscreened_plasma_energy_over_polarisations_eV": 3.15, "polarisation_of_plasmon_and_onset": "along a", "lowest_plasmon_eV": 14.48, "interband_onset_eV": null, "reflectance_percent": {"450 nm": 50, "550 nm": 52, "633 nm": 51, "650 nm": 51}, "permittivity_at_633_nm": {"ε1": 1.7, "ε2": 19}, "interband_ε2": {"0.5 eV": 89, "0.75 eV": 49, "1 eV": 37, "1.25 eV": 21, "1.5 eV": 17, "2 eV": 18, "3 eV": 15, "5 eV": 8.4}, "colour_CIELAB": {"L*": 77, "a*": -1, "b*": 2, "C*": 2}, "sunlight_absorbed_by_an_opaque_piece_percent": 41, "daylight_through_a_10_nm_film_percent": 25, "width_of_hyperbolic_range_eV": 0.0, "absorption_of_a_small_sphere_in_water_um2_per_um3": {"400 to 700 nm": 15, "700 to 1350 nm": 6.4}, "mean_interband_ε2_from_800_to_2500_nm": 38}, "structure": {"cell": {"a": 3.613, "b": 12.433, "c": 7.154}, "sites": [["Y", "2a", 0, 0, 0], ["Zr", "4d", 0, 0.1989, 0.4017], ["Rh", "2a", 0, 0, 0.5945], ["Pt", "4e", 0.5, 0.1723, 0.1046], ["Zn", "2b", 0.5, 0, 0.3433], ["Zn", "4e", 0.5, 0.1289, 0.728]], "relaxed_in": "r²SCAN", "starting_structure": "a calculated one from the Open Quantum Materials Database"}, "ground_state": {"method": "r²SCAN", "program": "dft", "energy_above_hull_meV_per_atom": 62, "magnetic_order": "none"}, "notes_on_the_results": {"notes": ["The free electrons' plasma energy is 3.61 eV (4.4 along a, 3.2 along b and 3.2 along c). The plasmon is given for light polarised along a, where the crystal conducts best. That polarisation's ε₁ first rises through zero at 1.99 eV, but with an ε₂ of 17 that is too damped to count as a plasmon. The lowest zero that is sharp, or has little loss, is the plasmon at 14.48 eV.", "For light polarised along a, the ε₂ of the transitions between bands is already over 1 at 0.3 eV, the lowest energy that is looked at, so no onset is given. A clear window, in which it stays under 1 just above the plasmon, is looked for only where the plasmon lies under 5 eV.", "At 633 nm, by axis, ε is −0.16 + 17i along a, 5.3 + 21i along b and 0.01 + 18i along c.", "The absorption of a small sphere of it in water has no strong, clear peak between 0.5 and 5 eV, but rises to 61 μm² per μm³ by 5 eV. The sphere's plasmon needs ε₁ near −3.5 and a small ε₂.", "From 2.02 eV to 2.98 eV, ε₁ is negative for one polarisation and positive for another, and that is the widest of several such stretches. But to count as hyperbolic it has to be larger in size than ε₂ in both, and no such range is 0.05 eV wide. Within that stretch it comes nearest at 2.28 eV, where ε is −3.7 + 16i along a, 2.3 + 19i along b and 1.5 + 18i along c."]}, "run_times": {"this_property": ["r²SCAN single point with independent-particle optics (9 atoms, 360 k-points, 180-point k-mesh for the optics, 143 bands, k·p interpolation between the k-points): 1.7 min on 4 vCPUs (AMD EPYC)."]}}